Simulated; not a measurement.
{"formula": "Co2TiAl", "space_group": "Fm-3m", "property": "magnetic moments under pressure", "method": {"name": "r²SCAN, from cells of slightly less and more volume with the shape and atoms relaxed, at 0 K", "program": "dft", "known_error": "In our tests of r²SCAN on three strongly magnetic metals, the net moment's fall with pressure was within 12% of the measured one in two of them, but three times too small in YFe₂, and in 29 crystals whose d ln m/d ln V was 1 or more, another meta-GGA found no magnetic order in half, and typically differed by a factor of two in the rest."}, "notes": ["The remaining notes are on the crystal's structure and ground state.", "r²SCAN can give a metal moments that are too large, or that the real one lacks, and can choose the wrong order."], "caution": "The crystal's structure or ground state is in some doubt; see the notes after the results.", "structure": {"cell": {"a": 5.821}, "sites": [["Co", "8c", 0.25, 0.25, 0.25], ["Ti", "4a", 0, 0, 0], ["Al", "4b", 0.5, 0.5, 0.5]], "relaxed_in": "r²SCAN", "starting_structure": "a calculated one from the Materials Project"}, "values": {"log_moment_slope_with_log_volume": 1.97, "hydrostatic_bulk_modulus_GPa": 172}, "ground_state": {"method": "r²SCAN", "program": "dft", "energy_above_hull_meV_per_atom": 0, "magnetic_order": "antiferromagnetic"}, "notes_on_the_results": {"notes": ["With 2% less and more volume (steps of 0.02 in ln V), and the shape and atoms relaxed, in the same magnetic order, the pressure changes by +3.60 and −3.28 GPa, which is a bulk modulus of 172 GPa.", "The integral of the spin density's size, which is 0.64 μB per atom, changes by −3.92% when squeezed and by +3.98% when stretched, so d ln m/d ln V is 1.97.", "The remaining notes are on the crystal's structure and ground state.", "In its magnetic order, a distortion strains the crystal by up to 2.2%, which is averaged out in the structure that is given."]}, "run_times": {"this_property": ["r²SCAN relaxation in a fixed cell, 5 runs (8 atoms, 864 k-points, spin-polarised, 1 step): 20 to 91 s each on 16 vCPUs, summing to 3.5 min."]}}